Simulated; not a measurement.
{"formula": "Cu8Al2Si", "space_group": "C2/m", "property": "plasma frequency and Fermi velocity", "method": {"name": "r²SCAN", "program": "The DFT code and BoltzTraP2 26.3.1", "known_error": "In our tests on 28 metals, its plasma frequencies missed the measured ones by 13% in the median and were mostly too high, most of all in the magnets Fe and FeSn, at 1.7 and 2.6 times the measured."}, "notes": ["BoltzTraP2 interpolated the bands from 3473 irreducible k-points. The sums over the Fermi surface are at 300 K, without spin–orbit coupling. The plasma frequency is Drude's, unscreened. All electrons are taken to have one mean free path λ, which isn't calculated. Correlations that make electrons heavier are left out."], "values": {"plasma_frequency_eV": 7.05, "rms_fermi_velocity_1e5_m_per_s": 9.64, "resistivity_times_mean_free_path_1e-16_ohm_m2": 9.94, "lowest_plasma_frequency_eV": 6.7, "highest_plasma_frequency_eV": 7.23, "resistivity_times_mean_free_path_along_best_axis_1e-16_ohm_m2": 9.44, "resistivity_times_mean_free_path_along_worst_axis_1e-16_ohm_m2": 10.7}, "structure": {"cell": {"a": 12.863, "b": 3.713, "c": 5.785, "beta": 107.32}, "sites": [["Cu", "4i", 0.0907, 0, 0.442], ["Cu", "4i", 0.1763, 0, 0.9072], ["Cu", "4i", 0.3601, 0, 0.8189], ["Cu", "4i", 0.4605, 0, 0.27], ["Al", "4i", 0.281, 0, 0.354], ["Si", "2a", 0, 0, 0]], "relaxed_in": "r²SCAN", "starting_structure": "a calculated one from the Alexandria database"}, "ground_state": {"method": "r²SCAN", "program": "dft", "energy_above_hull_meV_per_atom": 32, "magnetic_order": "none"}, "notes_on_the_results": {"notes": ["The plasma frequency is 7.23 eV at 3° from the normal to the ab plane, 7.21 along b and 6.70 at 3° from a, with a root mean square of 7.05. On their own k-mesh, these sums have 0.25 states per eV and atom at the Fermi level.", "The resistivity times λ is 9.44 × 10⁻¹⁶ Ω m² along b, 9.73 at 4° from the normal to the ab plane and 10.7 at 4° from a, with a harmonic mean of 9.94."]}, "run_times": {"this_property": ["r²SCAN single point with band energies, 11 runs (11 atoms, 384 k-points): from 12 s (bands at 168 k-points) to 25 s (bands at 868 k-points) on 16 vCPUs (AMD EPYC), summing to 3.6 min.", "BoltzTraP2, band interpolation and Boltzmann transport, 3 runs (11 atoms, 6 bands): from 13 s (168 irreducible k-points) to 13 s (1,217 irreducible k-points) on 4 vCPUs (AMD EPYC), summing to 39 s.", "BoltzTraP2, band interpolation and Boltzmann transport (11 atoms, 6 bands, 3,473 irreducible k-points): 31 s on 32 vCPUs (AMD EPYC).", "Together these used 77 vCPU-minutes."]}}